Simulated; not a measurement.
{"formula": "Cu3ZnV4O14", "space_group": "P1", "property": "relaxed structure and formation energy", "method": {"name": "r²SCAN+U (U = 3 eV on Cu and 1 eV on V)", "program": "dft", "known_error": "On oxides, oxysalts and halides of mono- and divalent Cu in our tests, each left out of the fit of its elements' energies, it missed measured formation enthalpies by 0.02 eV per atom on average. Its competing phases and elements may have used one too. Put on one zero, their energies agreed within 0.13 meV per atom in nine of ten, but about one magnetic run in fifty ended in another state."}, "notes": ["A learned potential took the relaxation's first steps, and DFT finished it. No distortion of lower symmetry was looked for, except any that an order of spins or orbitals brings, so the crystal may be unstable against one.", "The hull is built from a list of measured and predicted phases of these elements, in the same method. Most of those were relaxed by a learned potential and then loosely by DFT, which in a few left the potential's cell as it was.", "The energies of the metals with a U, and of O₂, F₂ and Cl₂, each have a shift that is fitted to measured formation enthalpies.", "A label such as Cu1 counts that element's sites, in the structure's order.", "The formation energy is relative to Cu's fitted energy, hcp Zn, V's fitted energy and O₂'s fitted energy.", "Our list of phases has no other structure of this formula, so none was compared.", "In our tests on ten oxides and oxychlorides of divalent Cu, the gap in r²SCAN with a U missed measured ones by 0.4 eV on average, and was from 1.0 too narrow to 0.4 too wide.", "r²SCAN+U can choose the wrong magnetic order, or give one to a crystal that really has none."], "caution": "Some of these results are doubtful; see the notes after them.", "values": {"formation_energy_eV_per_atom": -1.88, "energy_above_hull_meV_per_atom": 1, "band_gap_eV": 1.95, "gap_is_direct": false, "least_direct_gap_eV": 2.18, "density_g_per_cm3": 3.87, "volume_Å3_per_atom": 13.33, "magnetic_order": "ferrimagnetic", "kind_of_order_is_decided_in_this_method": false, "net_moment_μB_per_formula_unit": 1.0, "dimensions_of_bonding": 3, "is_polar": true, "nearest_neighbours_Å": {"V–O": 1.65, "Cu–O": 1.91, "Zn–O": 1.98}, "neighbours": {"Cu1, Cu2 and Cu3": "5 O (4 at 1.91 to 1.99 and 1 at 2.23 to 2.29 Å)", "Zn": "5 O at 1.98 to 2.06 Å [distorted ZnO₅ trigonal bipyramid]", "V1, V2, V3 and V4": "4 O at 1.65 to 1.78 Å [VO₄ tetrahedron]", "O1, O3 and O10": "1 V at 1.65 to 1.66 Å and 1 Cu at 1.91 to 1.94 Å (V–O–Cu 158 to 160°)", "O2, O12 and O13": "1 V at 1.72 to 1.75 Å, 1 Cu at 1.95 to 1.98 Å and 1 Zn at 2.01 to 2.06 Å", "O4 and O7": "2 V at 1.76 to 1.78 Å (134 to 142° apart)", "O5 and O6": "1 V at 1.73 to 1.75 Å and 2 Cu at 1.94 to 1.99 Å", "O8": "1 V at 1.65 Å and 1 Zn at 1.98 Å (V–O–Zn 147°)", "O9": "1 V at 1.68 Å, 1 Zn at 2.02 Å and 1 Cu at 2.23 Å", "O11 and O14": "1 V at 1.69 to 1.70 Å and 2 Cu (1 at 1.93 to 1.94 and 1 at 2.25 to 2.29 Å)"}, "shortest_distances_of_other_pairs_Å": {"Cu–Cu": 2.98, "Cu–Zn": 3.02, "Cu–V": 3.21, "V–V": 3.27, "Zn–V": 3.3}, "lowest_mixture_of_other_formulas": [{"formula": "Cu2V2O7", "space_group": "C2/c", "share_of_atoms": 0.75, "formation_energy_eV_per_atom": -1.791, "structure_is_from": "the Materials Project"}, {"formula": "Zn2V2O7", "space_group": "C2/c", "share_of_atoms": 0.25, "formation_energy_eV_per_atom": -2.153, "structure_is_from": "the Materials Project"}], "energy_above_that_mixture_meV_per_atom": 1}, "structure": {"cell": {"a": 5.518, "b": 5.606, "c": 10.113, "alpha": 104.18, "beta": 103.31, "gamma": 93.01}, "sites": [["Cu", "1a", 0, 0, 0], ["Cu", "1a", 0.1501, 0.8484, 0.5002], ["Cu", "1a", 0.6236, 0.6119, 0.5288], ["Zn", "1a", 0.7957, 0.4948, 0.036], ["V", "1a", 0.3804, 0.7697, 0.2226], ["V", "1a", 0.3826, 0.6803, 0.8003], ["V", "1a", 0.8471, 0.2301, 0.303], ["V", "1a", 0.9337, 0.2273, 0.7266], ["O", "1a", 0.0431, 0.0716, 0.3877], ["O", "1a", 0.086, 0.7648, 0.1167], ["O", "1a", 0.2057, 0.8684, 0.8773], ["O", "1a", 0.2455, 0.3696, 0.7665], ["O", "1a", 0.3722, 0.7101, 0.3821], ["O", "1a", 0.3945, 0.7419, 0.6405], ["O", "1a", 0.5404, 0.0666, 0.2552], ["O", "1a", 0.5303, 0.5614, 0.1378], ["O", "1a", 0.6687, 0.7137, 0.91], ["O", "1a", 0.7429, 0.3962, 0.647], ["O", "1a", 0.8474, 0.5155, 0.409], ["O", "1a", 0.8608, 0.2183, 0.8847], ["O", "1a", 0.9308, 0.2539, 0.1519], ["O", "1a", 0.9165, 0.942, 0.6159]], "relaxed_in": "r²SCAN+U (U = 3 eV on Cu and 1 eV on V)", "before_relaxation": {"source": "a calculated one from the Materials Project", "space_group": "P1", "cell": {"a": 5.617, "b": 5.675, "c": 10.197, "alpha": 104.05, "beta": 103.29, "gamma": 92.57}, "sites": [["Cu", "1a", 0, 0, 0], ["Cu", "1a", 0.1471, 0.8575, 0.501], ["Cu", "1a", 0.6201, 0.6139, 0.5281], ["Zn", "1a", 0.7911, 0.4944, 0.0348], ["V", "1a", 0.3749, 0.781, 0.2261], ["V", "1a", 0.381, 0.6922, 0.8001], ["V", "1a", 0.8375, 0.2342, 0.3042], ["V", "1a", 0.9282, 0.2326, 0.7244], ["O", "1a", 0.0378, 0.0704, 0.3864], ["O", "1a", 0.0809, 0.7644, 0.1143], ["O", "1a", 0.2174, 0.8915, 0.885], ["O", "1a", 0.2321, 0.3872, 0.7651], ["O", "1a", 0.3667, 0.7156, 0.3857], ["O", "1a", 0.3955, 0.7561, 0.6395], ["O", "1a", 0.5304, 0.0805, 0.2631], ["O", "1a", 0.5355, 0.5777, 0.144], ["O", "1a", 0.6684, 0.7095, 0.9068], ["O", "1a", 0.727, 0.3973, 0.6429], ["O", "1a", 0.8432, 0.5231, 0.4107], ["O", "1a", 0.8567, 0.2132, 0.8827], ["O", "1a", 0.9125, 0.2451, 0.1471], ["O", "1a", 0.9211, 0.9459, 0.6155]]}}, "notes_on_the_results": {"notes": ["The magnetic order is undecided, since the lowest states are too close to rank with confidence.", "The gap depends on the order: in r²SCAN+U and on the same k-points, another state, with opposed spins and no net moment, has a gap that is 0.07 eV wider.", "Occupations of the d shells' natural orbitals, out of 1 for each spin, with U = 3 eV on Cu and 1 eV on V: Cu1, majority 0.99 × 4, 0.98 and minority 0.99 × 3, 0.98, 0.30; Cu2, majority 0.99 × 4, 0.98 and minority 0.99 × 3, 0.98, 0.30; Cu3, majority 0.99 × 4, 0.98 and minority 0.99 × 3, 0.98, 0.30; V1, 0.36, 0.35, 0.33, 0.30, 0.28 in both spins. Other sites are left out.", "The electrons with a U may settle in several states, and this is the lowest that a search found in this cell.", "The band gap runs from the top of the valence bands at the zone-boundary point k = (0.5, 0, 0) in the majority spin to the bottom of the conduction bands at a point near k = (0.12, 0.13, −0.48) in the other. The least direct gap within one spin lies at a point near k = (0.32, 0.32, −0.53). Here k is in the reciprocal axes of the conventional cell."]}, "run_times": {"relaxation_and_ground_state": ["The learned potential PET-OMat, first guess at the structure, which DFT may not use (22 atoms): 11 s on 4 vCPUs (Intel Xeon).", "r²SCAN+U single point, 5 runs (22 atoms): from 26 s (36 k-points, light settings) to 88 s (24 k-points, spin-polarised, light settings) on 4 vCPUs, summing to 4.5 min.", "r²SCAN+U single point, 41 runs (spin-polarised): from 15 s (22 atoms, 36 k-points, light settings) to 7.7 min (44 atoms, 96 k-points) on 16 vCPUs, summing to 31 min.", "r²SCAN+U single point (22 atoms, 192 k-points, spin-polarised): 6 s on one H100 GPU.", "r²SCAN+U search for the lowest filling of the orbitals, 2 runs (22 atoms, 12 k-points, spin-polarised, light settings): 44 s to 2.0 min each on 4 vCPUs (Intel Xeon).", "r²SCAN+U relaxation (22 atoms, 36 k-points, spin-polarised, 7 steps): 1.9 min on 4 vCPUs (AMD EPYC).", "r²SCAN+U single point with band energies, 2 runs (22 atoms, 192 k-points, spin-polarised): 1.9 min (bands at 67 k-points) and 2.4 min (bands at 158 k-points) on 16 vCPUs (Intel Xeon).", "r²SCAN+U single point with band energies (22 atoms, 192 k-points, bands at 15 k-points, spin-polarised): 4.3 min on 4 vCPUs (Intel Xeon 6975P-C).", "Together these used 10 vCPU-hours and 6 s of an H100."]}}